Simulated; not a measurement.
{"formula": "Cu2SiO3", "space_group": "Imm2", "property": "Bader charges", "method": {"name": "r²SCAN, with Bader's analysis of the density", "program": "our DFT code", "known_error": "In our tests on over 100 crystals, our DFT code's and VASP's mean charges of an element differed by 0.01 e in the median, and by about 0.3 e at most, in perchlorates, where our DFT code's match a calculation with all the electrons."}, "notes": ["Sites are numbered by element in the order of the structure's list, and are given only where an element's atoms differ by 0.05 e or more.", "A Bader charge is not an oxidation state: in a salt it's usually smaller, and in an alloy it also counts how the atoms share the space.", "Our own script averages the atoms' charges, and gives any maximum of the density on a bond between two like atoms of a non-metal or metalloid to those atoms.", "The remaining notes are on the crystal's structure and ground state.", "r²SCAN binds monovalent Cu in oxides too weakly against divalent Cu and the metal, by about 0.1 eV for each Cu atom in our test against measurement. So it makes Cu₂O unstable against CuO and Cu, though the real one is stable.", "r²SCAN puts Cu's and Ag's filled d levels too high, so such a compound's gap is typically 0.8 to 1.5 eV too narrow, and can close."], "caution": "The crystal's structure or ground state is in some doubt; see the notes after the results.", "values": {"mean_charges_e": {"Cu": 0.65, "Si": 3.31, "O": -1.54}, "charges_of_unlike_sites_e": {"O1": -1.68, "O2": -1.47}, "mean_basin_volumes_Å3": {"Cu": 12.2, "Si": 2.9, "O": 13.1}}, "structure": {"cell": {"a": 2.834, "b": 10.689, "c": 4.382}, "sites": [["Cu", "4d", 0, 0.278, 0], ["Si", "2a", 0, 0, 0.0418], ["O", "2b", 0, 0.5, 0.341], ["O", "4d", 0, 0.1264, 0.2458]], "relaxed_in": "r²SCAN", "starting_structure": "a guess, made by putting other elements into a known structure and scaling its cell"}, "ground_state": {"method": "r²SCAN", "program": "our DFT code", "energy_above_hull_meV_per_atom": 231, "magnetic_order": "none"}, "notes_on_the_results": {"notes": ["The remaining notes are on the crystal's structure and ground state.", "The crystal's relaxation moved far from the starting structure."]}, "run_times": {"this_property": ["Our DFT code, r²SCAN single point with Bader charges (6 atoms, 588 k-points): 10 s on 4 vCPUs (AMD EPYC)."]}}